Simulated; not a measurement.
{"formula": "Mg2Al2Te2Se3", "space_group": "P-3m1", "property": "relaxed structure and formation energy", "method": {"name": "r²SCAN+rVV10", "program": "dft", "known_error": "On layered crystals in our tests, it missed measured formation enthalpies by 0.08 eV per atom and volumes by 1.9% on average. Its competing phases and elements may have used any of our builds. Put on one zero, their energies agreed within 0.13 meV per atom in nine of ten, but about one magnetic run in fifty ended in another state."}, "notes": ["The values with spin–orbit coupling rest on a further run, with no atom moved. All the others leave it out.", "The hull is built from a list of measured and predicted phases of these elements, in the same method. Most of those were relaxed by a learned potential and then loosely by DFT, which in a few left the potential's cell as it was.", "A label such as Se1 counts that element's sites, in the structure's order.", "The formation energy is relative to hcp Mg, fcc Al, trigonal Te and trigonal Se.", "Our list of phases has no other structure of this formula, so none was compared.", "The gap in r²SCAN+rVV10 is typically 20 to 30% too narrow, by our tests.", "With spin–orbit coupling a gap in r²SCAN+rVV10 is usually too narrow, so it needn't be nearer the real one than the gap without."], "values": {"formation_energy_eV_per_atom": -1.04, "energy_above_hull_meV_per_atom": 3, "cohesive_energy_eV_per_atom": 3.73, "band_gap_eV": 2.2, "gap_is_direct": false, "least_direct_gap_eV": 2.57, "density_g_per_cm3": 4.22, "volume_Å3_per_atom": 25.99, "magnetic_order": "none", "formation_energy_with_spin_orbit_eV_per_atom": -1.034, "band_gap_with_spin_orbit_eV": 2.05, "least_direct_gap_with_spin_orbit_eV": 2.54, "dimensions_of_bonding": 2, "is_polar": false, "nearest_neighbours_Å": {"Al–Se": 2.3, "Al–Te": 2.65, "Mg–Se": 2.69}, "neighbours": {"Mg": "6 Se (3 at 2.69 and 3 at 2.81 Å) [MgSe₆ octahedron, angles 85 to 97°]", "Al": "1 Se at 2.30 Å and 3 Te at 2.65 Å [AlSeTe₃ tetrahedron, angles 99 to 118°]", "Te": "3 Al at 2.65 Å", "Se1": "6 Mg at 2.81 Å", "Se2": "1 Al at 2.30 Å and 3 Mg at 2.69 Å"}, "shortest_distances_of_other_pairs_Å": {"Mg–Mg": 3.9}, "lowest_mixture_of_other_formulas": [{"formula": "MgAl2Se4", "space_group": "I-4", "share_of_atoms": 0.389, "formation_energy_eV_per_atom": -1.151, "structure_is_by_analogy": true}, {"formula": "MgAl2Te4", "space_group": "I-4", "share_of_atoms": 0.389, "formation_energy_eV_per_atom": -0.688, "structure_is_by_analogy": true}, {"formula": "MgSe", "space_group": "Fm-3m", "share_of_atoms": 0.222, "formation_energy_eV_per_atom": -1.473, "structure_is_from": "the Materials Project"}], "energy_above_that_mixture_meV_per_atom": 3}, "structure": {"cell": {"a": 4.038, "c": 16.566}, "sites": [["Mg", "2d", "1/3", "2/3", 0.0943], ["Al", "2d", "1/3", "2/3", 0.6854], ["Te", "2d", "1/3", "2/3", 0.3907], ["Se", "1a", 0, 0, 0], ["Se", "2d", "1/3", "2/3", 0.8241]], "relaxed_in": "r²SCAN+rVV10", "before_relaxation": {"source": "a calculated one, made by putting other elements into a structure from the Materials Project or the Crystallography Open Database and relaxing it with the learned potential PET-OMat", "space_group": "P-3m1", "cell": {"a": 4.087, "c": 17.326}, "sites": [["Mg", "2d", "1/3", "2/3", 0.0907], ["Al", "2d", "1/3", "2/3", 0.6976], ["Te", "2d", "1/3", "2/3", 0.3758], ["Se", "1a", 0, 0, 0], ["Se", "2d", "1/3", "2/3", 0.8316]]}}, "notes_on_the_results": {"notes": ["DFT reaches this structure both by itself and after a learned potential has taken the relaxation's first steps. No distortion of lower symmetry was looked for, except any that an order of spins or orbitals brings, so the crystal may be unstable against one.", "Through its 6 Se, Mg shares edges with 9 Mg, and corners with 3 Mg (Mg–Se–Mg 180°) and 3 Al. Through its 3 Te and 1 Se, Al shares corners with 3 Mg and 6 Al (Al–Te–Al 99°).", "The strongest bonds, judged by their lengths, form layers, and the shortest contact between those is Te–Te at 4.31 Å.", "No moments survive from a start with parallel spins.", "The band gap is indirect, from Γ to M. The least direct gap lies at M."]}, "run_times": {"relaxation_and_ground_state": ["r²SCAN+rVV10 single point (9 atoms, 72 k-points, spin-polarised): 3 s on one H100 GPU.", "r²SCAN+rVV10 single point, 2 runs (9 atoms, 36 k-points): 5 s and 8 s (spin-polarised) on 4 vCPUs.", "r²SCAN+rVV10 relaxation, 3 runs (9 atoms): from 9 s (36 k-points, 7 steps) to 23 s (225 k-points, 5 steps) on 4 vCPUs, summing to 53 s.", "r²SCAN+rVV10 single point with band energies, 2 runs (9 atoms, 72 k-points): 6 s (bands at 11 k-points) and 10 s (bands at 60 k-points) on 4 vCPUs (AMD EPYC 9R45).", "r²SCAN+rVV10+SOC single point with band energies (9 atoms, 36 k-points, bands at 10 k-points): 20 s on 4 vCPUs (Intel Xeon Platinum 8259CL).", "r²SCAN+rVV10+SOC single point with band energies (9 atoms, 36 k-points, with a search for the band edges over many further k-points): 27 s on 16 vCPUs (Intel Xeon).", "Together these used 14 vCPU-minutes and 3 s of an H100."]}}